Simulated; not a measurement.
{"formula": "RbPbSbO4", "space_group": "P2_1/m", "property": "relaxed structure and formation energy", "method": {"name": "r²SCAN", "program": "dft", "known_error": "On oxides and halides in our tests, it missed measured formation enthalpies by 0.07 eV per atom and volumes by 1% on average. Its competing phases and elements may have used any of our builds. Put on one zero, their energies agreed within 0.13 meV per atom in nine of ten, but about one magnetic run in fifty ended in another state."}, "notes": ["The values with spin–orbit coupling rest on a further run, with no atom moved. All the others leave it out. In our tests on four compounds of Pb, formation energies lay 0.12 eV per atom below measured enthalpies on average without the coupling, and 0.03 below with it.", "The hull is built from a list of measured and predicted phases of these elements, in the same method. Most of those were relaxed by a learned potential and then loosely by DFT, which in a few left the potential's cell as it was.", "Without spin–orbit coupling, which lowers free atoms of Tl, Pb, Bi and Po, the cohesive energy is too high.", "A label such as O1 counts that element's sites, in the structure's order.", "The formation energy is relative to bcc Rb, fcc Pb, rhombohedral Sb and O₂ molecules.", "Our list of phases has no other structure of this formula, so none was compared.", "The gap in r²SCAN is typically 20 to 30% too narrow, by our tests."], "values": {"formation_energy_eV_per_atom": -1.461, "energy_above_hull_meV_per_atom": 140, "cohesive_energy_eV_per_atom": 3.96, "band_gap_eV": 3.39, "gap_is_direct": false, "least_direct_gap_eV": 3.42, "density_g_per_cm3": 5.24, "volume_Å3_per_atom": 21.67, "magnetic_order": "none", "formation_energy_with_spin_orbit_eV_per_atom": -1.419, "band_gap_with_spin_orbit_eV": 3.31, "least_direct_gap_with_spin_orbit_eV": 3.33, "dimensions_of_bonding": 3, "is_polar": false, "nearest_neighbours_Å": {"Sb–O": 1.86, "Pb–O": 2.25, "Rb–O": 2.75}, "neighbours": {"Rb": "8 O at 2.75 to 3.26 Å", "Pb": "4 O (2 at 2.25, 1 at 2.29 and 1 at 2.97 Å) [PbO₃ trigonal pyramid]", "Sb": "4 O (1 at 1.86, 2 at 1.89 and 1 at 1.90 Å) [SbO₄ tetrahedron, angles 104 to 114°]", "O1": "1 Sb at 1.86 Å, 3 Rb (1 at 2.75 and 2 at 3.26 Å) and 1 Pb at 2.97 Å", "O2": "1 Sb at 1.90 Å, 1 Pb at 2.29 Å (Sb–O–Pb 105°) and 1 Rb at 2.98 Å", "O3": "1 Sb at 1.89 Å, 1 Pb at 2.25 Å (Sb–O–Pb 119°) and 2 Rb at 3.06 and 3.14 Å"}, "shortest_distances_of_other_pairs_Å": {"Pb–Sb": 3.33, "Rb–Sb": 3.73, "Rb–Pb": 3.89}, "lowest_mixture_of_other_formulas": [{"formula": "RbSbO3", "space_group": "R-3", "share_of_atoms": 0.714, "formation_energy_eV_per_atom": -1.742, "structure_is_by_analogy": true}, {"formula": "PbO", "space_group": "P4/nmm", "share_of_atoms": 0.286, "formation_energy_eV_per_atom": -1.248, "structure_is_from": "the Materials Project"}], "energy_above_that_mixture_meV_per_atom": 140}, "structure": {"cell": {"a": 6.775, "b": 6.201, "c": 8.087, "beta": 116.73}, "sites": [["Rb", "2e", 0.1808, 0.25, 0.4588], ["Pb", "2e", 0.3267, 0.25, 0.0448], ["Sb", "2e", 0.7806, 0.25, 0.7925], ["O", "2e", 0.9518, 0.25, 0.6665], ["O", "2e", 0.9903, 0.25, 0.0468], ["O", "4f", 0.411, 0.5101, 0.2603]], "relaxed_in": "r²SCAN", "before_relaxation": {"source": "a guess, made by putting other elements into a known structure and scaling its cell", "space_group": "P2_1/m", "cell": {"a": 6.679, "b": 6.339, "c": 8.211, "beta": 111.63}, "sites": [["Rb", "2e", 0.1945, 0.25, 0.4561], ["Pb", "2e", 0.2931, 0.25, 0.0048], ["Sb", "2e", 0.7664, 0.25, 0.808], ["O", "2e", 0.9357, 0.25, 0.684], ["O", "2e", 0.9425, 0.25, 0.037], ["O", "4f", 0.4061, 0.5219, 0.2358]]}}, "notes_on_the_results": {"notes": ["DFT reaches this structure both by itself and after a learned potential has taken the relaxation's first steps. No distortion of lower symmetry was looked for, except any that an order of spins or orbitals brings, so the crystal may be unstable against one.", "Through its 4 O, Pb shares an edge with 1 Sb, and corners with 2 Sb. Through its 4 O, Sb shares an edge with 1 Pb, and corners with 2 Pb. That count leaves out Rb.", "No moments survive from a start with parallel spins.", "The band gap is indirect, from a point near k = (0.22, 0.25, −0.47) to the zone-boundary point k = (0, 0, 0.5). The least direct gap lies at the zone-boundary point k = (0, 0, 0.5). Here k is in the reciprocal axes of the conventional cell."]}, "run_times": {"relaxation_and_ground_state": ["The learned potential PET-MAD, first guess at the structure, which DFT may not use (14 atoms): 13 s on 4 vCPUs (Intel Xeon).", "r²SCAN single point, 4 runs (14 atoms): from 9 s (24 k-points) to 26 s (36 k-points, spin-polarised) on 4 vCPUs (Intel Xeon), summing to 75 s.", "r²SCAN relaxation (14 atoms, 36 k-points, 7 steps): 5 s on 16 vCPUs (AMD EPYC).", "r²SCAN relaxation, 2 runs (14 atoms): 13 s (24 k-points, 2 steps) and 20 s (3×3×3 k-mesh, 7 steps) on 4 vCPUs (Intel Xeon).", "r²SCAN single point with band energies, 2 runs (14 atoms, 30 k-points): 13 s (bands at 77 k-points) and 13 s (bands at 61 k-points) on 16 vCPUs (Intel Xeon).", "r²SCAN single point with band energies (14 atoms, 30 k-points, bands at 20 k-points): 16 s on 4 vCPUs (Intel Xeon).", "r²SCAN+SOC single point with band energies (14 atoms, 24 k-points, bands at 15 k-points): 6 s on 16 vCPUs (AMD EPYC).", "Together these used 19 vCPU-minutes."]}}